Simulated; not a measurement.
{"formula": "CeCrSbO6", "space_group": "P-31c", "property": "magnetic ground state among collinear orders", "method": {"name": "r²SCAN+U (U = 1 eV on Ce and 1 eV on Cr)", "program": "dft", "known_error": "On oxides and halides with a U in our tests, it told rightly whether a magnet has a net moment or is an antiferromagnet in 158 of 184, missed measured ordered moments by 0.3 μB on average, and gave an order to 10 of 11 that really have none."}, "notes": ["The moments are spins alone, and a site's is that within a sphere whose radius is about 0.4 of its atom's shortest bond.", "The values with spin–orbit coupling rest on a further run, with no atom moved and the spins started along c. All the others leave it out.", "In our tests on oxides, the gap in r²SCAN with a U missed measured ones by 0.5 eV on average, and was about as often too wide as too narrow.", "The nearest spins form triangles, whose three spins can't all be opposed. So a non-collinear order, which this search leaves out, may be lower."], "caution": "Some of these results are doubtful; see the notes after them.", "structure": {"cell": {"a": 5.162, "c": 9.775}, "sites": [["Ce", "2b", 0, 0, 0], ["Cr", "2c", "1/3", "2/3", 0.25], ["Sb", "2d", "2/3", "1/3", 0.25], ["O", "12i", 0, 0.3572, 0.639]], "relaxed_in": "r²SCAN+U (U = 1 eV on Ce and 1 eV on Cr)", "starting_structure": "a calculated one from the Alexandria database"}, "values": {"magnetic_order": "antiferromagnetic", "kind_of_order_is_decided_in_this_method": true, "net_moment_μB_per_formula_unit": 0.0, "site_moments_μB": {"Ce": [0.04, -0.04], "Cr": [2.4, -2.4]}, "with_spin_orbit": {"sizes_of_spin_moments_μB": {"Cr": 2.4}}, "without_it_on_the_same_k_points": {"sizes_of_spin_moments_μB": {"Cr": 2.4}}, "list_of_orders": [{"order": "the ground state's order (spins opposed in 2/3 of the Cr–Cr pairs at 5.16 Å and 2/3 at 5.72 Å)", "energy_meV_per_magnetic_atom": -0.5}, {"order": "parallel spins", "energy_meV_per_magnetic_atom": 0}, {"order": "spins opposed in 2/3 of the Cr–Cr pairs at 5.16 Å and half at 5.72 Å", "energy_meV_per_magnetic_atom": 0.4}, {"order": "spins opposed in 2/3 of the Cr–Cr pairs at 5.16 Å and 1/3 at 5.72 Å", "energy_meV_per_magnetic_atom": 1.2}]}, "ground_state": {"method": "r²SCAN+U", "program": "dft", "energy_above_hull_meV_per_atom": 40}, "notes_on_the_results": {"notes": ["By their coarse meshes of k-points, the list's energies can be several meV off.", "Spins are opposed in 2/3 of the Cr–Cr pairs at 5.16 Å and in 2/3 at 5.72 Å. The spins form alternating (110) layers, 2.6 Å apart.", "This is the lowest state found from seven collinear starts. The list's distances and energies, per Cr, are from rougher runs with fewer k-points, on the structure relaxed from parallel spins. With the full k-points, and relaxed only where that promised a gain, this state lies 0.5 meV per Cr below parallel spins. Relaxing this order promised next to no gain, so its structure is the one to which the parallel start relaxed. The list leaves out further states, from +1.7 up."]}}